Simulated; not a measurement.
{"material": "amorphous SiO₂/largely crystalline HfO₂ with an oxide layer of 50% Mg and 50% Zr", "family": "dipole layers between amorphous silica and largely crystalline hafnia", "design": {"dopant": "Zr", "codopant": "Mg", "share": 50}, "added_cations_1e14_per_cm2": {"Mg": 3.63, "Zr": 3.63}, "method": "Learned potentials made this structure. NEP89 quenched the two films, and PET-MAD relaxed them, and then, with every mass set to 25 u, melted the middle of the stack at 5000 K, held it at 3200 K for 4.5 ps, cooled it to 1400 K in 9 ps and then to 100 K, and relaxed it. r²SCAN at 500 eV (PAW, Γ point, dipole correction) then relaxed it for up to 12 steps, towards 0.12 eV/Å. Atoms tagged 0 stayed where the potentials put them, and those tagged 2 moved as one body. The undoped stacks' and crystalline oxides' values were calculated beforehand in the DFT code, with the same PAW files. A threshold shift is the vacuum step of a blank, which is the same stack with a layer of HfO₂, less this stack's.", "check_against_measurements": "This method missed its check: for six elements, differences between mean shifts were 0.32 V off, where 0.25 was allowed and predicting no change gives 0.44. That supports a large change's direction, and not its size. The other quantities are unchecked. No measured shift was compared for Zr.", "limits": "There is no silicon channel, gate metal or fixed charge, and the layer was put at the interface by hand. The potentials have no explicit long-range electrostatics. PET-MAD's energies favour large dipoles more than r²SCAN's do, so it probably exaggerates differences between layers. The slab's free faces can set its gap. The melt's height is fixed by an assumed volume for each oxide, which the added thickness mostly repeats.", "note": "This is one small glass. Its step scatters from glass to glass by 0.6 to 1.2 V, depending on the layer, so only the mean of many is a prediction. A state's shares are as the DFT code divides it among the atoms, and another division would give other shares.", "zero_of_the_shifts": "The blank only adds HfO₂ to HfO₂, which should shift nothing, yet its vacuum step lies 0.26 ± 0.05 V from that of the stack with no layer, for an unknown cause. So the zero of these shifts is unsure by about that much, and those from the blank were mostly more negative than the measured ones. This layer's mean shift is negative from the blank and positive from the stack with no layer, so the calculation doesn't show which way it moves a threshold.", "threshold_shift_of_all_cells_V": {"mean": -0.186, "standard_error": 0.068, "cells": 127, "mean_from_the_stack_with_no_layer": 0.075}, "r2SCAN": {"vacuum_step_hafnia_less_silica_eV": -1.796, "slab_gap_eV": 3.969, "highest_filled_state_shares": {"O": 0.94, "Si": 0.05, "Hf": 0.0, "Zr": 0.0, "Mg": 0.01}, "lowest_empty_state_shares": {"O": 0.39, "Si": 0.0, "Hf": 0.59, "Zr": 0.01, "Mg": 0.0}, "threshold_shift_V": 0.101, "largest_force_left_eV_per_angstrom": 0.089, "dopants": {"Mg": {"effective_coordination_number": 3.98, "oxygen_bond_angstrom": 1.968, "share_of_its_oxygens_on_Si": 0.25, "share_of_its_oxygens_on_Hf": 0.62}, "Zr": {"effective_coordination_number": 5.04, "oxygen_bond_angstrom": 2.067, "share_of_its_oxygens_on_Si": 0.35, "share_of_its_oxygens_on_Hf": 0.55}}, "Si_O_Si_bridges": 43, "oxygens_on_one_Si": 10, "O_O_bonds": 0}, "structure_from_the_learned_potentials": {"cell_angstrom": [10.5, 10.5, 29.0], "elements": "O O O O O Si Si O O O O O O O Si O O Si O O O Si Si Si Si O O Si O O O Si O Si O O O O O O O Si O O O Si O Si O O Si Si O O Si O Si O O Si Si O O O Si O Si O O Si O Si O O O O Hf Hf O Hf Hf O O O O O O O O Hf O O Hf Hf O Hf O Hf Hf O O O Hf O Hf Hf O Hf O Hf O O O O Hf O Hf Hf O Hf O Hf O Hf O O O O O O O O O O O O O O O Hf Hf Hf O O Zr Mg O Mg Zr Mg Zr Zr O O Mg O O O O O O O O O", "tags": "00010000110000011110000101110100111110010010011010111110110100111001111021121221221111122221212221111121122211212212122211121112221211222121211211111111111111111111", "positions_angstrom": [[8.595, 2.858, 5.404], [7.49, 2.323, 7.714], [4.572, 2.184, 7.998], [4.375, 6.248, 12.265], [8.938, 7.068, 8.655], [7.246, 3.088, 6.305], [4.482, 1.883, 6.409], [7.182, 4.684, 6.587], [7.973, 3.092, 11.881], [4.327, 8.228, 10.5], [0.291, 10.341, 8.068], [3.583, 8.041, 5.952], [9.866, 8.601, 6.362], [5.073, 6.066, 6.516], [10.054, 2.414, 6.006], [10.007, 4.624, 11.667], [1.873, 5.558, 12.226], [4.521, 1.812, 9.613], [3.083, 2.176, 10.348], [5.875, 2.416, 5.725], [7.478, 7.368, 6.554], [3.532, 6.531, 6.556], [8.811, 2.454, 8.636], [2.353, 9.927, 12.177], [6.568, 6.095, 7.09], [8.757, 3.801, 9.482], [4.688, 0.196, 9.708], [2.628, 2.313, 11.943], [2.935, 6.519, 8.076], [3.406, 4.961, 10.158], [10.207, 0.818, 5.668], [3.209, 9.513, 6.539], [3.537, 3.599, 12.44], [10.166, 8.806, 11.925], [3.195, 8.676, 12.841], [1.084, 2.528, 12.408], [9.034, 1.168, 9.554], [2.65, 5.409, 5.742], [6.499, 6.269, 8.711], [5.732, 2.422, 10.547], [4.184, 0.282, 6.164], [2.167, 3.931, 6.283], [0.961, 5.706, 9.739], [8.343, 9.506, 8.181], [10.048, 2.59, 7.616], [7.638, 6.866, 9.704], [6.002, 2.106, 13.302], [9.527, 10.202, 9.078], [7.808, 5.719, 10.873], [0.786, 3.398, 5.58], [3.363, 5.077, 11.787], [3.78, 0.991, 16.528], [9.82, 9.474, 10.504], [2.328, 9.79, 10.565], [0.584, 5.81, 11.31], [2.064, 4.099, 7.918], [3.651, 9.465, 9.666], [0.823, 9.702, 12.667], [1.741, 9.798, 5.944], [8.551, 4.324, 10.971], [8.673, 8.107, 7.386], [3.147, 9.31, 8.142], [0.046, 7.274, 11.634], [3.005, 0.845, 12.6], [4.479, 7.864, 12.094], [3.262, 2.797, 5.878], [2.335, 5.307, 8.988], [7.265, 8.183, 10.428], [7.291, 0.525, 11.728], [6.687, 1.956, 11.821], [5.754, 8.448, 12.887], [0.245, 10.005, 6.478], [3.906, 2.779, 23.53], [10.259, 2.846, 19.87], [5.028, 4.672, 17.99], [1.465, 2.778, 23.59], [8.771, 1.102, 19.447], [2.614, 4.527, 23.164], [9.114, 8.027, 21.576], [0.784, 9.652, 18.092], [0.026, 6.277, 22.066], [9.155, 9.782, 23.526], [4.987, 6.303, 19.967], [10.214, 6.218, 19.962], [3.436, 10.365, 15.426], [5.013, 9.797, 19.954], [10.317, 7.914, 18.062], [9.154, 2.782, 23.528], [6.713, 2.78, 23.583], [2.613, 1.027, 23.163], [6.394, 1.03, 21.765], [7.673, 6.313, 19.83], [7.86, 4.529, 23.157], [6.345, 3.037, 17.972], [1.465, 9.776, 23.589], [0.028, 2.779, 22.06], [9.117, 1.036, 21.572], [1.039, 2.919, 18.185], [3.612, 1.036, 19.529], [10.218, 9.799, 19.863], [7.497, 7.99, 17.893], [4.271, 7.478, 15.276], [2.613, 8.026, 23.166], [5.015, 2.624, 19.658], [3.544, 4.626, 19.399], [5.276, 6.28, 22.056], [6.39, 4.53, 21.766], [7.861, 8.028, 23.158], [4.997, 7.996, 17.992], [8.92, 4.537, 16.07], [3.866, 1.03, 21.578], [7.553, 4.844, 17.776], [6.714, 6.28, 23.581], [3.907, 9.782, 23.535], [8.884, 7.999, 19.484], [3.865, 8.033, 21.579], [3.565, 8.143, 19.395], [7.863, 1.03, 23.155], [1.142, 1.028, 21.774], [0.029, 9.777, 22.059], [2.534, 6.442, 19.547], [8.894, 4.638, 19.499], [2.434, 2.732, 19.665], [5.276, 2.779, 22.057], [6.526, 10.076, 15.766], [7.234, 1.085, 17.94], [2.365, 9.889, 19.469], [1.14, 4.53, 21.778], [1.467, 6.277, 23.596], [3.909, 6.28, 23.532], [2.312, 8.346, 17.46], [6.714, 9.78, 23.584], [1.044, 7.46, 14.727], [7.753, 9.8, 19.643], [9.111, 4.535, 21.573], [3.863, 4.533, 21.576], [9.155, 6.279, 23.537], [10.106, 4.503, 17.82], [1.142, 8.024, 21.777], [6.234, 6.38, 18.393], [5.275, 9.78, 22.06], [9.795, 8.116, 15.02], [7.722, 2.928, 19.519], [6.392, 8.03, 21.767], [6.336, 9.707, 18.141], [7.292, 9.192, 11.955], [4.937, 2.101, 16.19], [9.86, 1.082, 15.959], [9.852, 2.891, 13.532], [0.962, 6.219, 18.368], [6.719, 1.496, 15.025], [2.684, 8.413, 15.459], [8.906, 4.45, 14.087], [9.02, 8.713, 13.111], [5.614, 8.707, 14.788], [7.42, 3.06, 16.132], [8.952, 6.543, 15.793], [2.404, 1.479, 17.325], [10.205, 1.1, 17.926], [10.41, 2.976, 15.593], [8.715, 1.37, 14.358], [4.517, 0.297, 17.821], [10.499, 9.721, 16.058], [2.134, 4.556, 17.927]]}, "structure_after_r2SCAN": {"cell_angstrom": [10.5, 10.5, 29.0], "elements": "O O O O O Si Si O O O O O O O Si O O Si O O O Si Si Si Si O O Si O O O Si O Si O O O O O O O Si O O O Si O Si O O Si Si O O Si O Si O O Si Si O O O Si O Si O O Si O Si O O O O Hf Hf O Hf Hf O O O O O O O O Hf O O Hf Hf O Hf O Hf Hf O O O Hf O Hf Hf O Hf O Hf O O O O Hf O Hf Hf O Hf O Hf O Hf O O O O O O O O O O O O O O O Hf Hf Hf O O Zr Mg O Mg Zr Mg Zr Zr O O Mg O O O O O O O O O", "tags": "00010000110000011110000101110100111110010010011010111110110100111001111021121221221111122221212221111121122211212212122211121112221211222121211211111111111111111111", "positions_angstrom": [[8.595, 2.858, 5.404], [7.49, 2.323, 7.714], [4.572, 2.184, 7.998], [4.373, 6.273, 12.256], [8.938, 7.068, 8.655], [7.246, 3.088, 6.305], [4.482, 1.883, 6.409], [7.182, 4.684, 6.587], [8.047, 3.129, 11.765], [4.306, 8.227, 10.471], [0.291, 10.341, 8.068], [3.583, 8.041, 5.952], [9.866, 8.601, 6.362], [5.073, 6.066, 6.516], [10.054, 2.414, 6.006], [10.068, 4.635, 11.5], [1.868, 5.616, 12.214], [4.559, 1.815, 9.583], [3.136, 2.214, 10.31], [5.875, 2.416, 5.725], [7.478, 7.368, 6.554], [3.532, 6.531, 6.556], [8.811, 2.454, 8.636], [2.358, 9.984, 12.108], [6.568, 6.095, 7.09], [8.735, 3.858, 9.386], [4.713, 0.201, 9.717], [2.66, 2.354, 11.883], [2.935, 6.519, 8.076], [3.39, 4.961, 10.165], [10.207, 0.818, 5.668], [3.209, 9.513, 6.539], [3.529, 3.636, 12.438], [10.156, 8.861, 11.948], [3.165, 8.704, 12.772], [1.108, 2.567, 12.297], [9.035, 1.175, 9.561], [2.65, 5.409, 5.742], [6.499, 6.269, 8.711], [5.815, 2.466, 10.407], [4.184, 0.282, 6.164], [2.167, 3.931, 6.283], [0.989, 5.826, 9.712], [8.343, 9.506, 8.181], [10.048, 2.59, 7.616], [7.624, 6.911, 9.691], [5.954, 2.343, 13.099], [9.527, 10.202, 9.078], [7.835, 5.781, 10.866], [0.786, 3.398, 5.58], [3.356, 5.107, 11.788], [3.604, 1.292, 16.091], [9.838, 9.491, 10.504], [2.323, 9.835, 10.509], [0.597, 5.893, 11.274], [2.064, 4.099, 7.918], [3.663, 9.482, 9.646], [0.856, 9.734, 12.655], [1.741, 9.798, 5.944], [8.573, 4.388, 10.868], [8.673, 8.107, 7.386], [3.147, 9.31, 8.142], [0.011, 7.314, 11.68], [3.034, 0.886, 12.53], [4.474, 7.883, 12.06], [3.262, 2.797, 5.878], [2.335, 5.307, 8.988], [7.239, 8.233, 10.401], [7.26, 0.574, 11.75], [6.725, 2.034, 11.708], [5.736, 8.482, 12.847], [0.245, 10.005, 6.478], [3.72, 3.203, 23.068], [10.078, 3.297, 19.362], [4.835, 5.077, 17.544], [1.278, 3.202, 23.128], [8.587, 1.549, 18.992], [2.428, 4.952, 22.703], [8.928, 8.451, 21.114], [0.676, 10.054, 17.703], [-0.161, 6.701, 21.604], [8.969, 10.207, 23.064], [4.807, 6.725, 19.512], [10.048, 6.696, 19.455], [3.274, 10.523, 15.153], [4.849, 10.197, 19.526], [9.999, 8.353, 17.391], [8.968, 3.206, 23.067], [6.527, 3.204, 23.121], [2.427, 1.451, 22.702], [6.208, 1.454, 21.303], [7.494, 6.733, 19.401], [7.674, 4.953, 22.695], [6.158, 3.458, 17.566], [1.278, 10.2, 23.127], [-0.159, 3.203, 21.598], [8.93, 1.46, 21.11], [0.844, 3.376, 17.582], [3.41, 1.481, 19.085], [10.085, 10.08, 19.42], [7.303, 8.401, 17.478], [4.087, 7.606, 15.118], [2.427, 8.45, 22.704], [4.837, 3.05, 19.245], [3.339, 5.023, 18.93], [5.089, 6.704, 21.594], [6.204, 4.954, 21.304], [7.674, 8.453, 22.696], [4.83, 8.42, 17.563], [8.692, 4.917, 15.69], [3.68, 1.454, 21.116], [7.351, 5.217, 17.416], [6.528, 6.704, 23.12], [3.721, 10.206, 23.074], [8.699, 8.41, 19.019], [3.679, 8.458, 21.117], [3.402, 8.523, 18.973], [7.677, 1.454, 22.694], [0.956, 1.453, 21.312], [-0.157, 10.201, 21.597], [2.355, 6.809, 19.158], [8.736, 5.064, 19.052], [2.244, 3.156, 19.123], [5.09, 3.203, 21.595], [6.379, 10.306, 15.518], [7.075, 1.513, 17.454], [2.22, 10.311, 19.055], [0.954, 4.954, 21.317], [1.28, 6.701, 23.135], [3.723, 6.704, 23.071], [2.106, 8.583, 17.195], [6.528, 10.204, 23.122], [0.801, 7.461, 14.85], [7.613, 10.242, 19.201], [8.925, 4.959, 21.112], [3.676, 4.958, 21.114], [8.969, 6.703, 23.075], [9.927, 4.994, 17.352], [0.956, 8.448, 21.315], [6.057, 6.781, 17.962], [5.089, 10.204, 21.598], [9.654, 8.351, 15.115], [7.539, 3.334, 19.1], [6.205, 8.455, 21.305], [6.152, 10.126, 17.748], [7.289, 9.237, 11.946], [4.762, 2.384, 15.714], [9.926, 1.357, 15.607], [9.885, 3.124, 13.328], [0.85, 6.689, 17.845], [6.653, 1.733, 14.807], [2.515, 8.583, 15.158], [8.989, 4.754, 13.766], [9.004, 8.867, 13.111], [5.574, 8.737, 14.747], [7.221, 3.477, 15.729], [8.415, 6.862, 15.44], [2.216, 1.839, 16.83], [10.052, 1.422, 17.551], [10.435, 3.261, 15.411], [8.672, 1.67, 14.17], [4.344, 0.717, 17.438], [10.686, 10.1, 15.647], [1.964, 4.997, 17.417]]}, "run_times": ["melt and quench of 2 cells with the learned potential PET-MAD, 64 runs (164 atoms): 2,145 to 4,724 s each on 4 vCPUs (AMD EPYC, Intel Xeon).", "r²SCAN relaxation, 127 runs (164 atoms): 98 to 1,416 s each on 16 vCPUs (AMD EPYC, Intel Xeon).", "HSE06 single point, 4 runs (164 atoms): 370 to 740 s each on 16 vCPUs (AMD EPYC, Intel Xeon)."]}